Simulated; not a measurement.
{"formula": "Na2Cr2PaS6", "space_group": "C2/m", "property": "magnetic ground state among collinear orders", "method": {"name": "r²SCAN", "program": "dft", "known_error": "On compounds of Ce, Yb and the actinides in our tests, it told rightly whether a magnet has a net moment or is an antiferromagnet in 29 of 41, and gave moments to 30 of 43 that have no magnetic order. Its competing phases and elements may have used any of our builds. Put on one zero, their energies agreed within 0.13 meV per atom in nine of ten, but about one magnetic run in fifty ended in another state."}, "notes": ["The moments are spins alone, and a site's is that within a sphere whose radius is about 0.4 of its atom's shortest bond.", "A label such as S1 counts that element's sites, in the structure's order.", "The values with spin–orbit coupling rest on a further run, with no atom moved and the spins started along c. All the others leave it out.", "The polarisation is averaged over about 0.1 eV.", "Few compounds of Pa have been made, so a missing competing phase is likelier than usual.", "A partly filled 5f shell has several states in r²SCAN, and a calculation can end in one that is up to 0.1 eV per atom above the lowest, with another gap and another ranking of the magnetic orders.", "The moments on protactinium are the spins alone, without the orbital moment, which opposes the spin and is usually as large or larger. The real moments on protactinium, and their order, may be quite different, or they may vanish.", "Without a U, r²SCAN can turn an insulating sulfide or selenide with moments into a metal, as r²SCAN did GaV₄S₈ in our tests, though most such metals had no gap in HSE06 either.", "r²SCAN can give a metal moments that are too large, or that the real one lacks, and can choose the wrong order."], "caution": "Some of these results are doubtful; see the notes after them.", "structure": {"cell": {"a": 6.329, "b": 11.037, "c": 7.063, "beta": 107.53}, "sites": [["Na", "4g", 0, 0.1642, 0], ["Cr", "4h", 0, 0.3341, 0.5], ["Pa", "2c", 0, 0, 0.5], ["S", "4i", 0.2877, 0, 0.2911], ["S", "8j", 0.2408, 0.1793, 0.7082]], "relaxed_in": "r²SCAN", "starting_structure": "a calculated one from the Alexandria database"}, "values": {"magnetic_order": "ferromagnetic", "kind_of_order_is_decided_in_this_method": false, "net_moment_μB_per_formula_unit": 7.0, "magnetisation_T": 0.35, "site_moments_μB": {"Cr": 3.03, "Pa": 0.45, "S1": -0.06, "S2": -0.06}, "spin_polarisation_at_fermi_level_percent": 100, "whole_band_gap_of_the_insulating_spin_eV": 2.6, "with_spin_orbit": {"sizes_of_spin_moments_μB": {"Cr": 3.03, "Pa": 0.38}, "net_spin_moment_μB_per_formula_unit": 6.94}, "without_it_on_the_same_k_points": {"sizes_of_spin_moments_μB": {"Cr": 3.03, "Pa": 0.45}, "net_spin_moment_μB_per_formula_unit": 7.0}, "list_of_orders": [{"order": "parallel spins", "energy_meV_per_magnetic_atom": 0}, {"order": "spins opposed in none of the Cr–Pa pairs at 3.66 Å, none of the Cr–Cr pairs at 3.67 Å, all of the Cr–Pa pairs at 7.06 Å and all of the Cr–Cr pairs at 7.06 Å", "energy_meV_per_magnetic_atom": 0.3}, {"order": "spins opposed in half of the Cr–Pa pairs at 3.66 Å, 2/3 of the Cr–Cr pairs at 3.67 Å, half of the Cr–Pa pairs at 7.06 Å and 1/4 of the Cr–Cr pairs at 7.06 Å (0.2 μB on Pa)", "energy_meV_per_magnetic_atom": 24}]}, "ground_state": {"method": "r²SCAN", "program": "dft", "energy_above_hull_meV_per_atom": 27}, "notes_on_the_results": {"notes": ["By their coarse meshes of k-points, the list's energies can be several meV off.", "The magnetic order is undecided, since the lowest states are too close to rank with confidence. One of them has opposed spins and no net moment, and the values are for another.", "This is the lowest state found from 20 collinear starts. The list's distances and energies, per Cr or Pa atom, are from rougher runs with fewer k-points, on the structure relaxed from parallel spins. With the full k-points, and relaxed only where that promised a gain, the best other state lies 0.3 meV per Cr or Pa atom higher. The list leaves out further states, from +24 up.", "It is a half-metal, with its gap in the minority spin. r²SCAN puts the filled 5f levels of protactinium too high and the empty ones too low, which can close a gap, and then makes its magnetic order and spin polarisation unreliable."]}}